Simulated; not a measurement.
{"series": "Substitutional W at the perfect screw dislocation (glide set) in diamond-cubic elements", "what_changes": "the host", "about": "These values are gathered from the members' own records, and the series may have further members that aren't given here. A pair of members is compared in the methods that have both. The methods disagree on it if two put it in opposite orders, each by more than any stated margin, and it's otherwise too close to tell if one is within that margin. Signs are counted likewise. A percentage is null where the mean size is within the margin. Agreement between methods doesn't show that they're right.", "quantities": [{"quantity": "the binding energy at the best place found, with the Fermi level at mid-gap unless a note says otherwise, in eV (positive for attraction)", "methods_and_checks": ["Plane-wave PAW DFT, on periodic arrays of dislocations 1 to 4 nm apart. r²SCAN relaxed the structures, and the other methods are single points. This kind of calculation missed its small check against measurements. In Si, r²SCAN binds neutral O 44% and neutral B 90% more strongly than measured, and neutral Au 53% more weakly, though measurements average over sites. A weaker check of sites, mostly against images of nitride alloys, passed with 9 of 10: in eight cases in GaN, AlN and diamond (four from one experiment) r²SCAN puts the solute on the observed side of the core, as its size alone would, and in GaN it picks the dislocation that gathers more Al, but not the one that gathers more Mg. Binding energies in other hosts, and the charge levels, are unchecked."], "members": [{"member": "Si", "r²SCAN": 0.97, "HSE06": 1.06, "dielectric-dependent r²SCAN hybrid": 0.91}, {"member": "Ge", "note": "Its charge is −2 at the core and 0 in the perfect crystal. Its Fermi level is 48% of the way up the gap. In r²SCAN the clean cell would itself take up charge at that Fermi level, so the neutral line isn't the true reference there. Its record lists other doubts.", "r²SCAN": 0.91, "HSE06": 1.16, "dielectric-dependent r²SCAN hybrid": 0.87}], "agreement": {"margin": 0.03, "all methods": {"on_each_member's_sign": {"agree": 2, "disagree": 0}, "on_each_pair's_order": {"agree": 0, "disagree": 1}}, "HSE06 against r²SCAN": {"on_each_member's_sign": {"agree": 2, "disagree": 0}, "on_each_pair's_order": {"agree": 0, "disagree": 1}, "mean_difference": 0.17, "mean_absolute_difference_as_percent_of_the_mean_size": 18.1, "mean_absolute_difference_in_changes_between_members_as_percent_of_their_mean_size": 266.7}, "dielectric-dependent r²SCAN hybrid against r²SCAN": {"on_each_member's_sign": {"agree": 2, "disagree": 0}, "on_each_pair's_order": {"agree": 1, "disagree": 0}, "mean_difference": -0.05, "mean_absolute_difference_as_percent_of_the_mean_size": 5.3, "mean_absolute_difference_in_changes_between_members_as_percent_of_their_mean_size": 33.3}}}]}